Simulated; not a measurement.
{"formula": "Mg(ClO3)2·6H2O", "space_group": "P2_1/c", "property": "relaxed structure and formation energy", "method": {"name": "r²SCAN+rVV10", "program": "dft", "known_error": "On molecular and organic crystals with hydrogen in our tests, none with a Hubbard U, it put 14 formation energies 0.1 eV per atom below their measured enthalpies, and made volumes 5% too small, on average. Its competing phases and elements may have used any of our builds. Put on one zero, their energies agreed within 0.13 meV per atom in nine of ten, but about one magnetic run in fifty ended in another state."}, "notes": ["A learned potential took the relaxation's first steps, and DFT finished it. No distortion of lower symmetry was looked for, except any that an order of spins or orbitals brings, so the crystal may be unstable against one.", "The hull is built from a list of measured and predicted phases of these elements, in the same method. Most of those were relaxed by a learned potential and then loosely by DFT, which in a few left the potential's cell as it was.", "The formation energy leaves out zero-point energy, which matters with so much hydrogen.", "The cohesive energy is relative to free atoms, and not to free molecules.", "A label such as H1 counts that element's sites, in the structure's order.", "The formation energy is relative to hcp Mg, H₂ molecules, Cl₂ molecules and O₂ molecules.", "Our list of phases has no other structure of this formula, so none was compared.", "In a crystal of molecules, the gap in r²SCAN+rVV10 was typically 35 to 45% narrower than by G₀W₀ in our tests."], "structure": {"cell": {"a": 6.281, "b": 6.448, "c": 13.424, "beta": 99.01}, "sites": [["Mg", "2a", 0, 0, 0], ["H", "4e", 0.0702, 0.089, 0.2031], ["H", "4e", 0.1688, 0.6483, 0.3439], ["H", "4e", 0.1758, 0.1651, 0.4214], ["H", "4e", 0.1647, 0.1114, 0.5337], ["H", "4e", 0.3484, 0.7094, 0.5854], ["H", "4e", 0.4161, 0.0266, 0.0786], ["Cl", "4e", 0.4766, 0.5527, 0.8018], ["O", "4e", 0.0412, 0.5716, 0.3553], ["O", "4e", 0.1054, 0.2023, 0.4785], ["O", "4e", 0.3, 0.3985, 0.8073], ["O", "4e", 0.313, 0.5782, 0.5508], ["O", "4e", 0.3205, 0.5417, 0.1447], ["O", "4e", 0.4301, 0.7645, 0.3631]], "relaxed_in": "r²SCAN+rVV10", "before_relaxation": {"source": "a calculated one from the Materials Project", "space_group": "P2_1/c", "cell": {"a": 6.572, "b": 6.605, "c": 14.489, "beta": 102.18}, "sites": [["Mg", "2a", 0, 0, 0], ["H", "4e", 0.0731, 0.0877, 0.1929], ["H", "4e", 0.1595, 0.6544, 0.3559], ["H", "4e", 0.1624, 0.1764, 0.4205], ["H", "4e", 0.178, 0.1241, 0.5272], ["H", "4e", 0.3452, 0.7134, 0.5823], ["H", "4e", 0.4092, 0.0212, 0.0821], ["Cl", "4e", 0.4651, 0.5616, 0.8121], ["O", "4e", 0.032, 0.5882, 0.3664], ["O", "4e", 0.1024, 0.2087, 0.4753], ["O", "4e", 0.2825, 0.421, 0.8086], ["O", "4e", 0.3067, 0.5801, 0.5528], ["O", "4e", 0.3496, 0.533, 0.1228], ["O", "4e", 0.4187, 0.7445, 0.3591]]}}, "values": {"formation_energy_eV_per_atom": -0.966, "energy_above_hull_meV_per_atom": 43, "cohesive_energy_eV_per_atom": 3.43, "band_gap_eV": 6.2, "gap_is_direct": false, "least_direct_gap_eV": 6.21, "density_g_per_cm3": 1.85, "volume_Å3_per_atom": 9.94, "magnetic_order": "none", "dimensions_of_bonding": 0, "is_polar": false, "nearest_neighbours_Å": {"H–O": 0.97, "Cl–O": 1.49, "Mg–O": 2.04}, "neighbours": {"Mg": "6 O (2 at 2.04, 2 at 2.05 and 2 at 2.07 Å) [MgO₆ octahedron]", "H1, H2, H3, H4, H5 and H6": "1 O at 0.97 Å, facing 1 O at 1.79 to 1.92 Å (O–H···O 161 to 177°)", "Cl": "3 O (2 at 1.49 and 1 at 1.50 Å)", "O1, O2 and O4": "2 H at 0.97 Å (107 to 109° apart) and 1 Mg at 2.04 to 2.07 Å", "O3, O5 and O6": "1 Cl at 1.49 to 1.50 Å"}, "lowest_mixture_of_other_formulas": [{"formula": "MgCl2·9H2O", "space_group": "C2/c", "share_of_atoms": 0.444, "formation_energy_eV_per_atom": -1.22, "structure_is_by_analogy": true}, {"formula": "MgCl2·4H2O", "space_group": "Pbcn", "share_of_atoms": 0.333, "formation_energy_eV_per_atom": -1.354, "structure_is_from": "the Materials Project"}, {"formula": "O2", "space_group": "C2/m", "share_of_atoms": 0.222, "formation_energy_eV_per_atom": -0.068, "structure_is_from": "the Materials Project"}], "energy_above_that_mixture_meV_per_atom": 43}, "measured": ["Measured on Mg(ClO3)2(H2O)6 (phase not stated): density 1.8 g/cm³ (298 K)."], "notes_on_the_results": {"notes": ["The strongest bonds, judged by their lengths, form separate MgO₆H₁₂ and ClO₃ groups, and the shortest contact between those is H–O at 1.79 Å. Between atoms other than H it is O–O at 2.73 Å.", "No moments survive from a start with parallel spins.", "The band gap is indirect, from Γ to the zone-boundary point k = (0.5, 0, 0). The least direct gap lies at a point near k = (0.3, 0, −0.04). Here k is in the reciprocal axes of the conventional cell."]}, "run_times": {"relaxation_and_ground_state": ["The learned potential PET-MAD, first guess at the structure, which DFT may not use (54 atoms): 15 s on 4 vCPUs (Intel Xeon).", "r²SCAN+rVV10 single point (54 atoms, 24 k-points, spin-polarised): 16 s on 16 vCPUs (Intel Xeon).", "r²SCAN+rVV10 relaxation, 2 runs (54 atoms): 15 s (72 k-points, 2 steps) and 34 s (24 k-points, 14 steps) on 16 vCPUs (AMD EPYC).", "r²SCAN+rVV10 single point with band energies, 3 runs (54 atoms, 24 k-points): from 10 s (bands at 10 k-points) to 35 s (bands at 56 k-points) on 16 vCPUs (Intel Xeon), summing to 58 s.", "Together these used 34 vCPU-minutes."]}}